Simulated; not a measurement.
{"series": "Capture at the levels of Pd_Ti in tetragonal SrTiO₃", "what_changes": "the charge", "about": "These values are gathered from the members' own records, and the series may have further members that aren't given here. A pair of members is compared in the methods that have both. The methods disagree on it if two put it in opposite orders, each by more than any stated margin, and it's otherwise too close to tell if one is within that margin. Signs are counted likewise. A percentage is null where the mean size is within the margin. Agreement between methods doesn't show that they're right.", "quantities": [{"quantity": "the level above the valence band, in eV", "methods_and_checks": ["DFT, in supercells of 120 to 224 sites, with the screened hybrid HSE06, r²SCAN with 1/ε∞ of exact exchange (DD-r²SCAN), the middle-range hybrid HISS and plain r²SCAN. Each has its own band edges and its own curves, along the line between the two charges' minima. A small v is a vacancy. HSE06's levels passed their lab check, missing 55 measured ones, mostly in Si, Ge and GaN, by 0.13 eV on average (10% of the gap), while HISS's and r²SCAN's failed it. HSE06's differences within a host missed by 0.14 eV, nearly their own mean size, its only three in oxides were about 0.4 eV too shallow, and no gate oxide or silicon nitride was checked."], "members": [{"member": "(0/-1)", "note": "Its own record has further notes.", "HSE06": 2.24, "DD-r²SCAN": 2.41, "HISS": 2.54, "r²SCAN": 1.78}, {"member": "(-1/-2)", "note": "Its own record has further notes.", "HSE06": 2.26, "DD-r²SCAN": 2.35, "HISS": 2.55, "r²SCAN": 1.79}], "agreement": {"margin": 0.03, "all methods": {"on_each_member's_sign": {"disagree": 0}, "on_each_pair's_order": {"agree": 0, "disagree": 0}}, "DD-r²SCAN against HSE06": {"on_each_member's_sign": {"disagree": 0}, "on_each_pair's_order": {"agree": 0, "disagree": 0}, "mean_difference": 0.13, "mean_absolute_difference_as_percent_of_the_mean_size": 5.8, "mean_absolute_difference_in_changes_between_members_as_percent_of_their_mean_size": null}, "HISS against HSE06": {"on_each_member's_sign": {"disagree": 0}, "on_each_pair's_order": {"agree": 0, "disagree": 0}, "mean_difference": 0.295, "mean_absolute_difference_as_percent_of_the_mean_size": 13.1, "mean_absolute_difference_in_changes_between_members_as_percent_of_their_mean_size": null}, "r²SCAN against HSE06": {"on_each_member's_sign": {"disagree": 0}, "on_each_pair's_order": {"agree": 0, "disagree": 0}, "mean_difference": -0.465, "mean_absolute_difference_as_percent_of_the_mean_size": 20.7, "mean_absolute_difference_in_changes_between_members_as_percent_of_their_mean_size": null}}}, {"quantity": "the mean of the two charges' relaxation energies, in eV", "methods_and_checks": ["DFT, in supercells of 120 to 224 sites, with the screened hybrid HSE06, r²SCAN with 1/ε∞ of exact exchange (DD-r²SCAN), the middle-range hybrid HISS and plain r²SCAN. Each has its own band edges and its own curves, along the line between the two charges' minima. A small v is a vacancy. These missed their lab check: 20 in HSE06, mostly in GaN, were too large by 0.17 eV on average (53% of their mean), as an offset and not a factor, though changes within a host were good to 28%."], "members": [{"member": "(0/-1)", "note": "Its own record has further notes. r²SCAN's rests on an extended curve.", "HSE06": 1.22, "DD-r²SCAN": 1.22, "HISS": 1.36, "r²SCAN": 1.03}, {"member": "(-1/-2)", "note": "Its own record has further notes. r²SCAN's rests on an extended curve.", "HSE06": 1.2, "DD-r²SCAN": 1.21, "HISS": 1.35}]}, {"quantity": "the classical barrier to capturing an electron, in eV, where the level is in the gap and the curves give one under 2.5", "methods_and_checks": ["DFT, in supercells of 120 to 224 sites, with the screened hybrid HSE06, r²SCAN with 1/ε∞ of exact exchange (DD-r²SCAN), the middle-range hybrid HISS and plain r²SCAN. Each has its own band edges and its own curves, along the line between the two charges' minima. A small v is a vacancy. These missed their lab check: half of 16 in HSE06 were 0.12 to 2.3 eV where the measured activation energy is under 0.09, so a high one doesn't show that the real capture is slow."], "members": [{"member": "(0/-1)", "note": "Its own record has further notes. HSE06's, DD-r²SCAN's and HISS's rest on an extended curve.", "HSE06": 0.0, "DD-r²SCAN": 0.0, "HISS": 0.0, "r²SCAN": 0.07}, {"member": "(-1/-2)", "note": "Its own record has further notes. DD-r²SCAN's rests on an extended curve.", "HSE06": 0.0, "DD-r²SCAN": 0.01, "HISS": 0.0, "r²SCAN": 0.06}], "agreement": {"margin": 0.03, "all methods": {"on_each_member's_sign": {"agree": 0, "disagree": 0}, "on_each_pair's_order": {"agree": 0, "disagree": 0}}, "DD-r²SCAN against HSE06": {"on_each_member's_sign": {"agree": 0, "disagree": 0}, "on_each_pair's_order": {"agree": 0, "disagree": 0}, "mean_difference": 0.005, "mean_absolute_difference_as_percent_of_the_mean_size": null, "mean_absolute_difference_in_changes_between_members_as_percent_of_their_mean_size": null}, "HISS against HSE06": {"on_each_member's_sign": {"agree": 0, "disagree": 0}, "on_each_pair's_order": {"agree": 0, "disagree": 0}, "mean_difference": 0.0, "mean_absolute_difference_as_percent_of_the_mean_size": null, "mean_absolute_difference_in_changes_between_members_as_percent_of_their_mean_size": null}, "r²SCAN against HSE06": {"on_each_member's_sign": {"agree": 0, "disagree": 0}, "on_each_pair's_order": {"agree": 0, "disagree": 0}, "mean_difference": 0.065, "mean_absolute_difference_as_percent_of_the_mean_size": null, "mean_absolute_difference_in_changes_between_members_as_percent_of_their_mean_size": null}}}, {"quantity": "the classical barrier to capturing a hole, in eV, where the level is in the gap and the curves give one under 2.5", "methods_and_checks": ["DFT, in supercells of 120 to 224 sites, with the screened hybrid HSE06, r²SCAN with 1/ε∞ of exact exchange (DD-r²SCAN), the middle-range hybrid HISS and plain r²SCAN. Each has its own band edges and its own curves, along the line between the two charges' minima. A small v is a vacancy. These missed their lab check: half of 16 in HSE06 were 0.12 to 2.3 eV where the measured activation energy is under 0.09, so a high one doesn't show that the real capture is slow."], "members": [{"member": "(0/-1)", "note": "Its own record has further notes."}, {"member": "(-1/-2)", "note": "Its own record has further notes. HSE06's, DD-r²SCAN's, HISS's and r²SCAN's rest on an extended curve."}]}]}